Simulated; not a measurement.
{"formula": "La2Mg6Sn3", "space_group": "P-62m", "property": "optical response and colour of a metal", "method": {"name": "r²SCAN", "program": "dft", "known_error": "In our tests on 21 metals, its reflectance near 633 nm missed the measured one by 4 percentage points in the median, but by 19 to 28 in copper, TiN and AuAl₂, and in an earlier test by 38 in VN."}, "notes": ["The spectrum is that of independent particles, without local fields or spin–orbit coupling. The free electrons' damping isn't calculated, but taken as 0.1 eV. The transitions between bands are smeared by 0.1 eV, and their lifetimes, which would smooth peaks and dips, are left out.", "A reflectance is a flat surface's at normal incidence, and the colour is that of its mirror reflection in daylight. They and ε are means over polarisations. The film is free-standing and has that mean ε, and the sunlight is AM1.5G. The sphere is far smaller than the wavelength, and a value for a range is a mean over photon energy. The dip is the lowest clear local minimum from 390 to 750 nm, and its place is only rough.", "r²SCAN misplaces the f levels of La, so the transitions from or to them are unreliable.", "The lowest plasmon is taken as the first energy at which ε₁ rises through zero with an ε₂ under 2, or under 5 if that zero is sharp. The strongest peak of energy loss can lie far higher. Over 8 eV ε₁ often grazes zero, so the plasmon can be many eV wide, and another zero could have counted. Its energy hasn't been tested against measurement."], "structure": {"cell": {"a": 8.585, "c": 4.563}, "sites": [["La", "2c", "1/3", "2/3", 0], ["Mg", "3f", 0.1982, 0, 0], ["Mg", "3g", 0.7191, 0, 0.5], ["Sn", "3g", 0.3924, 0, 0.5]], "relaxed_in": "r²SCAN", "starting_structure": "a calculated one from the Open Quantum Materials Database"}, "values": {"unscreened_plasma_energy_of_free_electrons_eV": 1.64, "least_unscreened_plasma_energy_over_polarisations_eV": 1.52, "polarisation_of_plasmon_and_onset": "along c", "lowest_plasmon_eV": 12.3, "interband_onset_eV": null, "reflectance_percent": {"450 nm": 61, "550 nm": 54, "633 nm": 64, "650 nm": 64}, "permittivity_at_633_nm": {"ε1": -6.4, "ε2": 31}, "dip_in_reflectance": {"wavelength_nm": 540, "reflectance_percent": 54}, "interband_ε2": {"0.5 eV": 11, "0.75 eV": 22, "1 eV": 25, "1.25 eV": 30, "1.5 eV": 33, "2 eV": 27, "3 eV": 16, "5 eV": 5.4}, "plasmonic_quality_−ε1/ε2_at_633_nm": 0.21, "colour_CIELAB": {"L*": 80, "a*": 7, "b*": -3, "C*": 7}, "sunlight_absorbed_by_an_opaque_piece_percent": 42, "daylight_through_a_10_nm_film_percent": 20, "width_of_hyperbolic_range_eV": 0.0, "absorption_of_a_small_sphere_in_water_um2_per_um3": {"400 to 700 nm": 12, "700 to 1350 nm": 2.8}, "mean_interband_ε2_from_800_to_2500_nm": 25}, "ground_state": {"method": "r²SCAN", "program": "dft", "energy_above_hull_meV_per_atom": 25, "magnetic_order": "none"}, "notes_on_the_results": {"notes": ["The free electrons' plasma energy is 1.64 eV (1.5 across c and 1.9 along c). The plasmon is given for light polarised along c, where the crystal conducts best. That polarisation's ε₁ first rises through zero at 0.28 eV, but with an ε₂ of 18 that is too damped to count as a plasmon. The lowest zero that is sharp, or has little loss, is the plasmon at 12.30 eV.", "Up to 8 eV, the mean ε₂ of the transitions between bands has a local peak of 40 at 1.7 eV. For light polarised along c, the ε₂ of the transitions between bands is already over 1 at 0.3 eV, the lowest energy that is looked at, so no onset is given. A clear window, in which it stays under 1 just above the plasmon, is looked for only where the plasmon lies under 5 eV.", "At 633 nm, depending on the polarisation, it reflects 65% across c and 61% along c, a contrast of 4 points.", "The absorption of a small sphere of it in water has no strong, clear peak between 0.5 and 5 eV, but rises to 95 μm² per μm³ by 5 eV. The sphere's plasmon needs ε₁ near −3.5 and a small ε₂.", "From 2.21 eV to 2.51 eV, ε₁ is negative for one polarisation and positive for another. But to count as hyperbolic it has to be larger in size than ε₂ in both, and no such range is 0.05 eV wide. Within that stretch it comes nearest at 2.39 eV, where ε is 2.1 + 22i across c and −2.1 + 21i along c."]}, "run_times": {"this_property": ["r²SCAN single point with independent-particle optics (11 atoms, 250 k-points, 167 bands, k·p interpolation between the k-points): 2.0 min on 4 vCPUs (AMD EPYC)."]}}